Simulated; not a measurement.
{"formula": "Ti2NbP2", "space_group": "P4/mbm", "property": "plasma frequency and Fermi velocity", "method": {"name": "r²SCAN", "program": "The DFT code and BoltzTraP2 26.3.1", "known_error": "In our tests on 28 metals, its plasma frequencies missed the measured ones by 13% in the median and were mostly too high, most of all in the magnets Fe and FeSn, at 1.7 and 2.6 times the measured."}, "notes": ["BoltzTraP2 interpolated the bands from 147 irreducible k-points. The sums over the Fermi surface are at 300 K, without spin–orbit coupling. The plasma frequency is Drude's, unscreened. All electrons are taken to have one mean free path λ, which isn't calculated. Correlations that make electrons heavier are left out."], "values": {"plasma_frequency_eV": 3.92, "rms_fermi_velocity_1e5_m_per_s": 3.79, "resistivity_times_mean_free_path_1e-16_ohm_m2": 13.6, "lowest_plasma_frequency_eV": 3.2, "highest_plasma_frequency_eV": 4.23, "resistivity_times_mean_free_path_along_best_axis_1e-16_ohm_m2": 12.5, "resistivity_times_mean_free_path_along_worst_axis_1e-16_ohm_m2": 16.6}, "structure": {"cell": {"a": 6.582, "c": 3.399}, "sites": [["Ti", "4g", 0.1579, 0.6579, 0], ["Nb", "2b", 0, 0, 0.5], ["P", "4h", 0.3606, 0.8606, 0.5]], "relaxed_in": "r²SCAN", "starting_structure": "a calculated one from the Alexandria database"}, "ground_state": {"method": "r²SCAN", "program": "dft", "energy_above_hull_meV_per_atom": 74, "magnetic_order": "none"}, "notes_on_the_results": {"notes": ["The plasma frequency is 4.23 eV in the ab plane and 3.20 along c, with a root mean square of 3.92. On their own k-mesh, these sums have 0.60 states per eV and atom at the Fermi level.", "The resistivity times λ is 12.5 × 10⁻¹⁶ Ω m² in the ab plane and 16.6 along c, with a harmonic mean of 13.6."]}, "run_times": {"this_property": ["r²SCAN single point with band energies (10 atoms, 300 k-points, bands at 64 k-points): 13 s on 4 vCPUs (AMD EPYC).", "r²SCAN single point with band energies, 2 runs (10 atoms, 300 k-points): 7 s (bands at 147 k-points) and 7 s (bands at 320 k-points) on 16 vCPUs (AMD EPYC).", "BoltzTraP2, band interpolation and Boltzmann transport, 2 runs (10 atoms): 4 s (8 bands, 64 irreducible k-points) and 4 s (7 bands, 147 irreducible k-points) on 4 vCPUs (AMD EPYC).", "Together these used 5.1 vCPU-minutes."]}}